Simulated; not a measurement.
{"formula": "Ag3HBr4", "space_group": "P2_1", "property": "orbital make-up of the electronic states", "method": {"name": "r²SCAN+rVV10, with Löwdin's projections of the states", "program": "our DFT code", "known_error": "In our tests on 61 crystals, our DFT code and VASP agreed within 0.05 eV on a centre and 1 point on a share nine times in ten, but another choice of orbitals often changes a share by 10 to 60% of itself, and typically moves a centre by 0.1 eV, or by 0.3 for an early metal's d and 0.7 for a metal's p."}, "notes": ["Our DFT code projects the states on free atoms' orbitals, made orthogonal by Löwdin's method, and our own script averages over energy, so counts and shares are approximate.", "A shell's centre is the mean energy of the middle 80% of its filled states, over all its element's atoms, and its marks are the means around their 10% and 90% points. Its count includes its share of the bonds, so a formally empty shell has one too.", "Energies are from the valence-band top, and states are counted down to −12 eV, or −17 for Br 4p. A shell may have gaps between its marks, so its centre is a mean and needn't be a level. Weight in a distant band can pull a mark far out, and the centre too.", "The shares of the highest filled and the lowest empty state are means over any states that are degenerate with them. Those within 0.3 eV can differ, since a flatter band nearby can outweigh that state.", "These states are calculated without spin–orbit coupling, which would split Br 4p.", "The remaining notes are on the crystal's structure and ground state.", "r²SCAN+rVV10 puts Cu's and Ag's filled d levels too high, so such a compound's gap is typically 1 to 2 eV too narrow, and can close."], "caution": "Some of these results are doubtful; see the notes after them.", "values": {"filled_shells": {"Ag 4d": {"electrons_per_atom": 9.9, "centre_eV": -2.74, "lower_mark_eV": -4.1, "upper_mark_eV": -1.3}, "H 1s": {"electrons_per_atom": 0.6, "centre_eV": -6.27, "lower_mark_eV": -6.4, "upper_mark_eV": -5.4}, "Br 4p": {"electrons_per_atom": 5.5, "centre_eV": -2.83, "lower_mark_eV": -5.0, "upper_mark_eV": -0.8}}, "shares_within_0.3_eV_of_the_valence_band_top_percent": {"Br 4p": 60, "Ag 4d": 38, "the rest": 2}, "shares_within_0.3_eV_of_the_conduction_band_bottom_percent": {"Br 4p": 14, "Ag 4d": 3, "H 1s": 1, "the rest": 81}, "shares_of_the_highest_filled_state_percent": {"Br 4p": 60, "Ag 4d": 39, "the rest": 1}, "shares_of_the_lowest_empty_state_percent": {"Br 4p": 11, "Ag 4d": 4, "H 1s": 1, "the rest": 84}}, "structure": {"cell": {"a": 7.026, "b": 7.239, "c": 7.633, "beta": 93.42}, "sites": [["Ag", "2a", 0.1967, 0.0396, 0.4633], ["Ag", "2a", 0.2083, 0.5584, 0.446], ["Ag", "2a", 0.1604, 0.5, 1.0577], ["H", "2a", 0.4359, 0.259, 0.865], ["Br", "2a", 0.0639, 0.8161, 0.1882], ["Br", "2a", 0.0722, 0.7915, 0.6996], ["Br", "2a", 0.4382, 0.2406, 1.0596], ["Br", "2a", 0.4442, 0.2939, 0.5871]], "relaxed_in": "r²SCAN+rVV10", "starting_structure": "a calculated one from the Alexandria database"}, "ground_state": {"method": "r²SCAN+rVV10", "program": "our DFT code", "energy_above_hull_meV_per_atom": 58, "magnetic_order": "none"}, "notes_on_the_results": {"notes": ["The rest of the states lies in shells that aren't named, such as most elements' outer s, or in no orbital, as between the atoms. At the conduction-band bottom it is so large that the named shells are a poor description. Most metals' empty p shells aren't projected on, so their neighbours' counts and shares take in part of that weight.", "The remaining notes are on the crystal's structure and ground state.", "The crystal's relaxation moved far from the starting structure."]}, "run_times": {"this_property": ["Our DFT code, r²SCAN+rVV10 single point with density of states (16 atoms, 4×4×4 k-mesh, 8×8×8 k-mesh for the density of states): 2.9 min on 16 vCPUs (Intel Xeon)."]}}